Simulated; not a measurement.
{"formula": "MgRuIrO6", "space_group": "P-31c", "property": "electric field gradients and quadrupole couplings", "method": {"name": "r²SCAN", "program": "dft", "known_error": "These runs use the DFT code's usual PAW data, as the ground state did."}, "notes": ["The gradients are for atoms at rest. Vzz is the tensor's principal value of largest size. A coupling is the size of eQVzz/h, for the isotope's tabulated quadrupole moment Q (Stone, IAEA, INDC(NDS)-0833, 2021).", "Spin–orbit coupling is left out, which can move the gradients at and beside Ir. In our tests it moved some heavy elements' by next to nothing, and Bi's in Bi₂Se₃ by over half.", "The gradients are those of the magnetic state, whose order, uneven filling of the orbitals or slight distortion can give a site a gradient or an asymmetry that the structure's symmetry forbids. Where it makes a site's atoms differ, the largest is given. An NQR line leaves out the hyperfine field of that order, which would split it.", "The remaining notes are on the crystal's structure and ground state.", "Without a U, r²SCAN can turn an insulating oxide or halide with moments into a metal.", "The magnetic orders were compared without spin–orbit coupling, which is strong on Ru and Ir, and can change which is lowest.", "r²SCAN can give a metal moments that are too large, or that the real one lacks, and can choose the wrong order."], "caution": "Some of these results are doubtful; see the notes after them.", "values": {"sites": {"Mg": {"Vzz_1e21_V_per_m2": 0.02}, "Ru": {"Vzz_1e21_V_per_m2": 4.88, "asymmetry": 0.0, "isotope": "101Ru", "quadrupole_coupling_size_MHz": 54.2, "highest_NQR_line_MHz": 16.3}, "Ir": {"Vzz_1e21_V_per_m2": 19.1, "asymmetry": 0.0, "Vzz_axis": "along c", "isotope": "191Ir", "quadrupole_coupling_size_MHz": 377, "highest_NQR_line_MHz": 189}, "O": {"Vzz_1e21_V_per_m2": 8.43, "asymmetry": 0.12, "isotope": "17O", "quadrupole_coupling_size_MHz": 5.22, "highest_NQR_line_MHz": 1.56}}}, "structure": {"cell": {"a": 4.981, "c": 8.495}, "sites": [["Mg", "2c", "1/3", "2/3", 0.25], ["Ru", "2b", 0, 0, 0], ["Ir", "2d", "2/3", "1/3", 0.25], ["O", "12i", 0.0098, 0.3357, 0.6234]], "relaxed_in": "r²SCAN", "starting_structure": "a calculated one from the Alexandria database"}, "ground_state": {"method": "r²SCAN", "program": "dft", "energy_above_hull_meV_per_atom": 89, "magnetic_order": "ferrimagnetic"}, "notes_on_the_results": {"notes": ["By Löwdin's projections in the DFT code, Ir's d orbitals hold 6.82 electrons, and dxy + dx²−y² − (dxz + dyz)/2 − dz² is +0.18, with z along the axis of Vzz. These counts move charge from anions to cations, so they compare only between sites with like neighbours, and to about 0.03 electron. A positive imbalance makes Vzz more positive, but uneven p orbitals, which aren't counted, often outweigh it.", "The gradient at Ir is less sure than the known error says.", "At Mg, Ru and O, a coarser mesh of k-points may change the gradient by up to a quarter, or by 0.04 × 10²¹ V/m² where it is small.", "At Mg the asymmetry comes out as 0.00, and 25Mg's coupling and highest NQR line as 0.101 and 0.03 MHz. Only Vzz is given as a value, and it shows only that the gradient is near zero, since in a metal so small a one may be mostly the k-mesh's noise.", "The gradient at Ir or Ru depends on how its open d shell is filled, which spin–orbit coupling, left out here, can change. In our tests on four salts of Fe with nearly degenerate d orbitals, the splittings were mostly 1.6 to 3 times too large."]}, "run_times": {"this_property": ["r²SCAN single point with electric field gradients (18 atoms, 1,296 k-points, spin-polarised): 67 s on 16 vCPUs (Intel Xeon).", "r²SCAN single point with electric field gradients on a coarser k-mesh as a check (18 atoms, 600 k-points, spin-polarised): 65 s on 4 vCPUs (Intel Xeon).", "r²SCAN single point (18 atoms, 600 k-points, spin-polarised): 36 s on 16 vCPUs (AMD EPYC).", "Together these used 32 vCPU-minutes."]}}